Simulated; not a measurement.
{"material": "amorphous LaAlO₃", "defect": "P in place of Al", "method": "These results are calculated by density functional theory, in the hybrid HSE06 unless a key names another functional. The film is modelled by 6 periodic cells, with no surface, which were chosen from 8 for a low energy and a wide gap. First the learned potential PET-MAD-S 1.6 quenched them from the melt at about 60 K/ps, with springs to keep hot anions from pairing. r²SCAN then aged each by keeping whichever of over 100 local disturbances lowered it, and r²SCAN+rVV10 relaxed it to zero stress. Plain r²SCAN then relaxed its atoms once more. Each site is a random Al atom of a cell. The film only relaxes about the defect, and isn't melted or annealed with it, so an impurity that was there during growth may be bonded otherwise. Our plane-wave PAW DFT code relaxed each charge at fixed volume and spin, first in r²SCAN (500 eV) from distorted starts and from the neighbouring charges' structures, and then in HSE06 (450 eV) from the best of those, at the k-point (¼, ¼, ¼), with Γ too for the band edges. Spin–orbit coupling and zero-point motion are left out. Charged cells have Kumagai and Oba's correction, and vertical levels that of Gake et al., both in our own code, with the film's dielectric constants from perturbation theory in r²SCAN, at Γ in one to three of its cells.", "known_error": "In our tests, mostly on vacancies, H and main-group guests in oxides and nitrides, a site's thermodynamic level in HSE06 moved by 0.05 eV in VASP at the same structures (root mean square), by 0.2 in a cell four times as large, and by 0.2 with 60% more starts, which moved a mean of six sites by 0.1. Most hardly moved, and a few by 1 eV or more. Those starts moved HSE06's vertical levels by 0.4 eV, and formation energies in both HSE06 and r²SCAN by 0.2, apart from two sites in Si₃N₄. Where we compared them, HSE06's gaps of such cells lay from about 1.5 eV under measured ones (SiO₂ and AlN) to about 1 over (Nb₂O₅), so whether a level near an edge is in a real film's gap isn't settled.", "check_against_measurements": "In HSE06, eleven vertical levels in amorphous oxides were 0.9 eV from measured absorption, photoemission and detrapping energies (root mean square), which misses our bar of 0.6, though an absorption also has the attraction that these leave out. The error in a change was 1.2 eV, against 2.1 for predicting none. HSE06's thermodynamic levels in two silicate glasses failed against redox potentials in melts: under 80% of pairs were in order, and changes were worse than predicting none. A melt compensates each charge and these cells don't, and the errors follow the defect's charge, by about 1 eV for each unit.", "definitions": "A level is the Fermi level at which two relaxed charges are equal in energy, whatever barrier lies between them. A vertical level keeps the atoms of its first charge, and has no attraction between electron and hole. Each method's edges are its own highest filled and lowest empty levels of the same cell with nothing added. They can be tail states, and they and the film's own traps can lie on the miscoordinated atoms that a fast quench leaves. U is the level at which a charge gains an electron less that at which it loses one. It is given only at sites where every carrier is on or beside the defect, and the spin on the P changes in both steps with no bond between anions made or broken, so its mean needn't be the difference of the mean levels. A carrier counts as spread if under about half of it lies in a sphere of 15 atoms' volume. So small a cell can't hold a shallow, hydrogen-like state. A state with no unpaired electron is spin-restricted. Each method has its own state of each charge, which is the lowest that it found, except that one with a spread carrier has to be 0.7 eV lower to count, and one with a carrier trapped elsewhere 0.5 eV. Charges that weren't tried can be lower, as the film itself can trap further carriers. A bond is any contact within 0.45 Å of the covalent radii's sum that no third atom bridges at over 80°. Formation energies have the Fermi level at the method's own valence edge, and exchange atoms with black P and fcc Al. They leave out what the glass itself gained, where undoing the defect shows a gain. If the P held all the change, its formal valence would be the charge plus 3.", "charges_tried": ["+2", "+1", "0", "−1"], "sites": 6, "levels": [{"charges": "+2/+1", "above_valence_edge_in_hse06_ev": {"mean": 4.58, "standard_deviation": 0.21, "sites": 6}, "below_conduction_edge_in_hse06_ev": {"mean": 0.69, "standard_deviation": 0.23, "sites": 6}, "above_valence_edge_by_site_in_hse06_ev": [4.32, 4.62, 4.37, 4.66, 4.59, 4.9], "above_valence_edge_where_all_carriers_are_on_or_beside_the_defect_in_hse06_ev": {"mean": 4.64, "standard_deviation": 0.37, "sites": 2}, "above_valence_edge_in_r2scan_ev": {"mean": 3.77, "standard_deviation": 0.3, "sites": 6}, "notes_on_hse06": ["At 4 of the 6 sites a carrier lies mainly on the film's atoms beyond the defect's first neighbours at charge +1, in a trap that the film has anyway or that the defect made."]}, {"charges": "+1/0", "above_valence_edge_in_hse06_ev": {"mean": 2.75, "standard_deviation": 0.63, "sites": 6}, "below_conduction_edge_in_hse06_ev": {"mean": 2.51, "standard_deviation": 0.65, "sites": 6}, "above_valence_edge_by_site_in_hse06_ev": [3.87, 2.76, 2.23, 2.66, 2.88, 2.12], "above_valence_edge_where_all_carriers_are_on_or_beside_the_defect_in_hse06_ev": {"mean": 2.17, "standard_deviation": 0.08, "sites": 2}, "above_valence_edge_in_r2scan_ev": {"mean": 1.89, "standard_deviation": 0.6, "sites": 6}, "notes_on_hse06": ["At 4 of the 6 sites a carrier lies mainly on the film's atoms beyond the defect's first neighbours at charge +1, in a trap that the film has anyway or that the defect made."]}, {"charges": "0/−1", "above_valence_edge_in_hse06_ev": {"mean": 4.92, "standard_deviation": 0.42, "sites": 6}, "below_conduction_edge_in_hse06_ev": {"mean": 0.35, "standard_deviation": 0.38, "sites": 6}, "above_valence_edge_by_site_in_hse06_ev": [4.45, 5.18, 4.6, 5.59, 4.76, 4.95], "above_valence_edge_where_all_carriers_are_on_or_beside_the_defect_in_hse06_ev": {"mean": 5.02, "standard_deviation": 0.39, "sites": 5}, "above_valence_edge_in_r2scan_ev": {"mean": 4.03, "standard_deviation": 0.34, "sites": 6}, "notes_on_hse06": ["At 1 of the 6 sites a carrier lies mainly on the film's atoms beyond the defect's first neighbours at charge −1, in a trap that the film has anyway or that the defect made.", "At 1 of the 6 sites the spin changes on the atoms beside the P, and hardly on the P itself.", "At 1 of the 6 sites it lies above the conduction edge, so charge −1 is at best metastable."]}, {"charges": "+2/0", "above_valence_edge_in_hse06_ev": {"mean": 3.67, "standard_deviation": 0.26, "sites": 6}, "below_conduction_edge_in_hse06_ev": {"mean": 1.6, "standard_deviation": 0.3, "sites": 6}, "above_valence_edge_by_site_in_hse06_ev": [4.09, 3.69, 3.3, 3.66, 3.73, 3.51], "above_valence_edge_in_r2scan_ev": {"mean": 2.83, "standard_deviation": 0.24, "sites": 6}}], "vertical_levels": [{"from_charge": "+1", "to_charge": "+2", "above_valence_edge_in_hse06_ev": {"mean": 1.04, "standard_deviation": 0.29, "sites": 2}, "below_conduction_edge_in_hse06_ev": {"mean": 4.22, "standard_deviation": 0.37, "sites": 2}, "above_valence_edge_by_site_in_hse06_ev": [null, null, 0.84, null, null, 1.24], "notes_on_hse06": ["At 4 of the 6 sites there is no value, as a carrier lay away from the defect, the orbital nearest the gap wasn't the defect's, the changed state wasn't found on it, or a calculation failed. The mean leaves such sites out."]}, {"from_charge": "+1", "to_charge": "0", "above_valence_edge_in_hse06_ev": {"mean": 4.91, "standard_deviation": 0.35, "sites": 2}, "below_conduction_edge_in_hse06_ev": {"mean": 0.35, "standard_deviation": 0.43, "sites": 2}, "above_valence_edge_by_site_in_hse06_ev": [null, null, 4.67, null, null, 5.16], "notes_on_hse06": ["At 4 of the 6 sites there is no value, as a carrier lay away from the defect, the orbital nearest the gap wasn't the defect's, the changed state wasn't found on it, or a calculation failed. The mean leaves such sites out."]}, {"from_charge": "0", "to_charge": "+1", "above_valence_edge_in_hse06_ev": {"mean": 0.21, "standard_deviation": 0.15, "sites": 6}, "below_conduction_edge_in_hse06_ev": {"mean": 5.05, "standard_deviation": 0.2, "sites": 6}, "above_valence_edge_by_site_in_hse06_ev": [0.24, -0.02, 0.2, 0.15, 0.3, 0.42], "notes_on_hse06": ["At 1 of the 6 sites it lies within the valence band."]}, {"from_charge": "−1", "to_charge": "0", "above_valence_edge_in_hse06_ev": {"mean": 2.46, "standard_deviation": 1.25, "sites": 4}, "below_conduction_edge_in_hse06_ev": {"mean": 2.82, "standard_deviation": 1.18, "sites": 4}, "above_valence_edge_by_site_in_hse06_ev": [null, null, 1.87, 4.32, 1.72, 1.92], "notes_on_hse06": ["At 2 of the 6 sites there is no value, as a carrier lay away from the defect, the orbital nearest the gap wasn't the defect's, the changed state wasn't found on it, or a calculation failed. The mean leaves such sites out."]}], "u_by_charge_in_hse06_ev": {"+1": {"mean": -2.46, "standard_deviation": 0.46, "sites": 2}, "0": {"mean": 2.6, "standard_deviation": 0.33, "sites": 2}}, "states_in_hse06": [{"charge": "+2", "sites_where_it_is_the_lowest_of_the_charges_tried_somewhere_in_the_gap": 6, "sites_by_unpaired_electrons": {"0": 6}, "bonds_of_the_added_P": {"O": {"mean_number": 4.0, "mean_length_angstrom": 1.54}}, "formation_energy_in_r2scan_ev": {"mean": -1.99, "standard_deviation": 0.89, "sites": 6}}, {"charge": "+1", "sites_by_where_its_carriers_lie": {"some trapped elsewhere in the film": 4, "on or beside the defect": 2}, "sites_where_it_is_the_lowest_of_the_charges_tried_somewhere_in_the_gap": 0, "sites_by_unpaired_electrons": {"1": 6}, "sites_by_element_with_most_spin": {"La": 4, "P": 2}, "the_guests_spin_and_bonds_are_of": "the 2 of these sites with no carrier elsewhere", "spin_on_the_added_P_where_the_state_has_unpaired_electrons": {"mean": 0.46, "standard_deviation": 0.03, "sites": 2}, "bonds_of_the_added_P": {"O": {"mean_number": 4.0, "mean_length_angstrom": 1.7}}, "formation_energy_in_r2scan_ev": {"mean": 1.78, "standard_deviation": 0.84, "sites": 6}}, {"charge": "0", "sites_by_where_its_carriers_lie": {"on or beside the defect": 6}, "sites_where_it_is_the_lowest_of_the_charges_tried_somewhere_in_the_gap": 6, "sites_by_unpaired_electrons": {"0": 6}, "bonds_of_the_added_P": {"O": {"mean_number": 3.0, "mean_length_angstrom": 1.6}, "La": {"mean_number": 0.7, "mean_length_angstrom": 3.26}}, "formation_energy_in_r2scan_ev": {"mean": 3.67, "standard_deviation": 0.61, "sites": 6}}, {"charge": "−1", "sites_by_where_its_carriers_lie": {"on or beside the defect": 5, "some trapped elsewhere in the film": 1}, "sites_where_it_is_the_lowest_of_the_charges_tried_somewhere_in_the_gap": 5, "sites_by_unpaired_electrons": {"1": 6}, "sites_by_element_with_most_spin": {"P": 4, "La": 2}, "the_guests_spin_and_bonds_are_of": "the 5 of these sites with no carrier elsewhere", "spin_on_the_added_P_where_the_state_has_unpaired_electrons": {"mean": 0.43, "standard_deviation": 0.22, "sites": 5}, "bonds_of_the_added_P": {"O": {"mean_number": 2.4, "mean_length_angstrom": 1.61}, "La": {"mean_number": 1.0, "mean_length_angstrom": 3.13}}, "formation_energy_in_r2scan_ev": {"mean": 7.69, "standard_deviation": 0.47, "sites": 6}}], "film": {"cells": 6, "atoms_in_a_cell": {"Al": 21, "La": 21, "O": 63}, "atoms_of_all_its_cells_by_number_of_bonds_in_r2scan": {"Al": {"4": 109, "5": 17}, "La": {"5": 3, "6": 33, "7": 62, "8": 23, "9": 5}, "O": {"3": 127, "4": 239, "5": 12}}, "density_in_r2scan_rvv10_g_per_cm3": 4.96, "static_dielectric_constant_in_r2scan": 16.1, "electronic_dielectric_constant_in_r2scan": 3.51, "gap_in_hse06_ev": 5.27, "gap_in_r2scan_ev": 4.18, "cells_found_to_trap_one_hole_stably_with_nothing_added_in_hse06": "6 of 6", "level_of_that_hole_above_valence_edge_in_hse06_ev": {"mean": 0.91, "standard_deviation": 0.12, "sites": 6}, "cells_found_to_trap_one_electron_stably_with_nothing_added_in_hse06": "6 of 6", "level_of_that_electron_above_valence_edge_in_hse06_ev": {"mean": 4.81, "standard_deviation": 0.15, "sites": 6}}, "run_times": ["a batch of r²SCAN relaxations in our DFT code, 153 runs (105 atoms): 17 to 2,245 s each on 16 vCPUs (AMD EPYC, Intel Xeon).", "a batch of r²SCAN single points in our DFT code, 6 runs (105 atoms): 11 to 14 s each on 16 vCPUs (AMD EPYC).", "a batch of HSE06 relaxations in our DFT code, 43 runs (105 atoms): 107 to 1,556 s each on 16 vCPUs (AMD EPYC).", "a batch of HSE06 single points in our DFT code, 12 runs (105 atoms): 31 to 586 s each on 16 vCPUs (AMD EPYC)."]}